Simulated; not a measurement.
{"formula": "IrBrCl2", "space_group": "C2/m", "property": "Bader charges", "method": {"name": "r²SCAN+rVV10, with Bader's analysis of the density", "program": "our DFT code", "known_error": "In our tests on over 100 crystals, our DFT code's and VASP's mean charges of an element differed by 0.01 e in the median, and by about 0.3 e at most, in perchlorates, where our DFT code's match a calculation with all the electrons."}, "notes": ["A Bader charge is not an oxidation state: in a salt it's usually smaller, and in an alloy it also counts how the atoms share the space.", "Our own script averages the atoms' charges, and gives any maximum of the density on a bond between two like atoms of a non-metal or metalloid to those atoms.", "The values leave out spin–orbit coupling.", "The remaining notes are on the crystal's structure and ground state.", "In our tests on compounds of Rh, Ir, Pd, Pt or Au with oxygen or a halogen, the gap in r²SCAN+rVV10 was typically 30 to 50% narrower than HSE06's, which may itself be too wide."], "structure": {"cell": {"a": 6.059, "b": 10.79, "c": 6.012, "beta": 107.44}, "sites": [["Ir", "4g", 0, 0.1688, 0], ["Br", "4i", 0.2281, 0, 0.2421], ["Cl", "8j", 0.2443, 0.3227, 0.2268]], "relaxed_in": "r²SCAN+rVV10", "starting_structure": "a calculated one, made by putting other elements into a structure from the Materials Project or the Crystallography Open Database and relaxing it with the learned potential PET-OMat"}, "values": {"mean_charges_e": {"Ir": 0.92, "Br": -0.19, "Cl": -0.36}, "mean_basin_volumes_Å3": {"Ir": 15.3, "Br": 29.1, "Cl": 24.6}}, "ground_state": {"method": "r²SCAN+rVV10", "program": "our DFT code", "energy_above_hull_meV_per_atom": 2, "magnetic_order": "none"}, "run_times": {"this_property": ["Our DFT code, r²SCAN+rVV10 single point with Bader charges (8 atoms, 6×6×6 k-mesh): 12 s on 4 vCPUs (AMD EPYC)."]}}